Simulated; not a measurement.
{"formula": "LiN", "space_group": "Immm", "property": "relaxed structure and formation energy", "method": {"name": "r²SCAN", "program": "dft", "known_error": "On compounds other than oxides and halides in our tests, it missed measured formation enthalpies by 0.06 eV per atom and volumes by 1.6% on average. Its competing phases and elements may have used any of our builds. Put on one zero, their energies agreed within 0.13 meV per atom in nine of ten, but about one magnetic run in fifty ended in another state."}, "notes": ["A learned potential took the relaxation's first steps, and DFT finished it. No distortion of lower symmetry was looked for, except any that an order of spins or orbitals brings, so the crystal may be unstable against one.", "The hull is built from a list of measured and predicted phases of these elements, in the same method. Most of those were relaxed by a learned potential and then loosely by DFT, which in a few left the potential's cell as it was.", "The states at the Fermi level are averaged over about 0.1 eV.", "A label such as Li1 counts that element's sites, in the structure's order.", "The formation energy is relative to bcc Li and N₂ molecules."], "values": {"formation_energy_eV_per_atom": -0.388, "energy_above_hull_meV_per_atom": 0, "cohesive_energy_eV_per_atom": 3.57, "band_gap_eV": 0.0, "states_at_fermi_level_per_eV_per_atom": 0.18, "unenhanced_sommerfeld_coefficient_mJ_per_K2_per_mol_of_atoms": 0.42, "density_g_per_cm3": 1.94, "volume_Å3_per_atom": 8.95, "magnetic_order": "none", "dimensions_of_bonding": 3, "is_polar": false, "nearest_neighbours_Å": {"N–N": 1.26, "Li–N": 2.04}, "neighbours": {"Li1": "4 N at 2.04 Å [LiN₄ square, angles 79 to 101°]", "Li2": "8 N at 2.11 Å", "Li3": "6 N (2 at 2.06 and 4 at 2.15 Å)", "N": "1 N at 1.26 Å and 6 Li at 2.04 to 2.15 Å"}, "shortest_distances_of_other_pairs_Å": {"Li–Li": 2.63}, "lowest_mixture_of_other_formulas": [{"formula": "LiN2", "space_group": "P6_3/mmc", "share_of_atoms": 0.6, "formation_energy_eV_per_atom": -0.28, "structure_is_from": "our own calculations"}, {"formula": "Li3N", "space_group": "P6/mmm", "share_of_atoms": 0.4, "formation_energy_eV_per_atom": -0.446, "structure_is_from": "the Materials Project"}], "energy_above_that_mixture_meV_per_atom": -42}, "structure": {"cell": {"a": 3.06, "b": 4.404, "c": 10.623}, "sites": [["Li", "2a", 0, 0, 0], ["Li", "2c", 0.5, 0.5, 0], ["Li", "4i", 0, 0, 0.2479], ["N", "8l", 0, 0.3569, 0.1225]], "relaxed_in": "r²SCAN", "before_relaxation": {"source": "a calculated one from the Open Quantum Materials Database", "space_group": "Immm", "cell": {"a": 3.052, "b": 4.421, "c": 10.643}, "sites": [["Li", "2a", 0, 0, 0], ["Li", "2c", 0.5, 0.5, 0], ["Li", "4i", 0, 0, 0.2479], ["N", "8l", 0, 0.3562, 0.1229]]}}, "notes_on_the_results": {"notes": ["Through its 4 N, Li1 shares edges with 6 Li, and corners with 8 Li (Li–N–Li 129°). Through its 8 N, Li2 shares faces with 4 Li, edges with 8 Li, and corners with 8 Li. Through its 6 N, Li3 shares a face with 1 Li, edges with 9 Li, and corners with 8 Li (Li–N–Li 129°).", "Another structure of this formula, one from the Materials Project in space group I-4m2, lies 1441 meV per atom above the crystal.", "The relaxed crystal is itself among the listed phases, one from OQMD.", "No moments survive from a start with parallel spins."]}, "run_times": {"relaxation_and_ground_state": ["r²SCAN single point, 4 runs (8 atoms): from 5 s (135 k-points, spin-polarised) to 8 s (480 k-points, spin-polarised, light settings) on 4 vCPUs (AMD EPYC), summing to 25 s.", "r²SCAN relaxation, 2 runs (8 atoms): 7 s (560 k-points, 8 steps) and 8 s (1,296 k-points, 6 steps) on 16 vCPUs (AMD EPYC).", "r²SCAN single point with band energies (8 atoms, 648 k-points, bands at 512 k-points): 7 s on 16 vCPUs (AMD EPYC).", "Together these used 7.5 vCPU-minutes."]}}